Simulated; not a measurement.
{"formula": "BaAg2PbF8", "space_group": "I-4", "property": "electric field gradients and quadrupole couplings", "method": {"name": "r²SCAN", "program": "dft", "known_error": "In our tests on 74 crystals, 83 quadrupole couplings of various elements lay typically 10% from the measured ones, and within 25% four times in five, though small ones can be far off."}, "notes": ["The gradients are for atoms at rest. Vzz is the tensor's principal value of largest size. A coupling is the size of eQVzz/h, for the isotope's tabulated quadrupole moment Q (Stone, IAEA, INDC(NDS)-0833, 2021). A site's number counts its element's sites in the structure's order.", "Spin–orbit coupling is left out, which can move the gradients at and beside Pb. In our tests it moved some heavy elements' by next to nothing, and Bi's in Bi₂Se₃ by over half.", "We haven't compared a gradient at Pb with measurement, so the known error doesn't cover it.", "The remaining notes are on the crystal's structure and ground state.", "r²SCAN puts Cu's and Ag's filled d levels too high, so such a compound's gap is typically 1 to 2 eV too narrow, and can close."], "structure": {"cell": {"a": 5.903, "c": 11.258}, "sites": [["Ag", "2a", 0, 0, 0], ["Ag", "2c", 0, 0.5, 0.25], ["Ba", "2b", 0, 0, 0.5], ["Pb", "2d", 0, 0.5, 0.75], ["F", "8g", 0.142, 0.3159, 0.9033], ["F", "8g", 0.2047, 0.2203, 0.6808]], "relaxed_in": "r²SCAN", "starting_structure": "a calculated one from the Alexandria database"}, "values": {"sites": {"Ag1": {"Vzz_1e21_V_per_m2": 2.56, "asymmetry": 0.0}, "Ag2": {"Vzz_1e21_V_per_m2": 12.0, "asymmetry": 0.0}, "Ba": {"Vzz_1e21_V_per_m2": -1.52, "asymmetry": 0.0, "Vzz_axis": "along c", "isotope": "137Ba", "quadrupole_coupling_size_MHz": 8.67, "highest_NQR_line_MHz": 4.33}, "Pb": {"Vzz_1e21_V_per_m2": -6.11, "asymmetry": 0.0}, "F1": {"Vzz_1e21_V_per_m2": 10.7, "asymmetry": 0.32}, "F2": {"Vzz_1e21_V_per_m2": 11.7, "asymmetry": 0.21}}}, "ground_state": {"method": "r²SCAN", "program": "dft", "energy_above_hull_meV_per_atom": 55, "magnetic_order": "none"}, "run_times": {"this_property": ["r²SCAN single point with electric field gradients (12 atoms, 200 k-points): 25 s on 4 vCPUs (Intel Xeon)."]}}